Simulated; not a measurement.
{"subject": "Diffusion of one Ag adatom on bare α-Al₂O₃(0001)", "series": ["Adatoms on bare α-Al₂O₃(0001), in which the adatom changes", "Ag adatoms on bare faces of compounds and semiconductors, in which the substrate changes"], "substrate": "The cell has Al₅₆O₈₄ and one adatom, in 12.58 × 12.58 Å at 120°, and is 22.3 Å high. The slab was cut from the bulk crystal, with 4 Al–O₃–Al layers, of which the lowest is held. Its back is bare. Its lattice constants are r²SCAN+rVV10's. The clean slab was relaxed in each semilocal method, also from one random shake, which found nothing lower by over 0.02 eV.", "method": {"r²SCAN+rVV10": "Plane-wave PAW in the DFT code, with a cutoff of 570 eV (the middle of a smooth one), 2 × 2 k-points centred on Γ, Gaussian smearing of 0.01 eV extrapolated to zero, and a dipole correction. Spin is collinear, with a free moment. Each site and saddle is converged to 0.03 eV/Å on DFT's own forces, and each saddle's DFT curvature along its path is negative or nearly zero, unless a doubt says otherwise. Forces had an SCF tolerance of 1e-6 eV an atom, which is looser than the default. Each energy had the default, and the program's search for lower electronic states.", "rev-vdW-DF2": "Converged in the same way in the same cell, with a cutoff of 510 eV. Its points began at r²SCAN+rVV10's, and it had no search of its own for other sites or paths.", "PBEsol": "Converged in the same way in the same cell, with a cutoff of 510 eV. Its points began at r²SCAN+rVV10's, and it had no search of its own for other sites or paths.", "HSE06+D3(BJ)": "Single points on r²SCAN+rVV10's structures, at 510 eV, with the search for lower electronic states. D3 has its published weights, under which its coefficients can jump along a path, so the barriers are HSE06's without it. Only each route's highest saddle was repeated.", "search": "The learned potential PET-MAD-S v1.6.0 and then PET-OMat-S v1.0.0, corrected to this case's 88 r²SCAN+rVV10 points, proposed the structures. From 11 unlike places it found 1 site and traced 2 paths between sites. Exchange with the surface's atoms isn't covered. Every energy here is DFT's, but which sites a saddle joins, and the stability of each point in other directions, rest on that corrected potential. Routes that stop at a minimum beneath the surface weren't sought.", "left_out": "The energies have no zero-point or thermal part, and no spin–orbit coupling. The cell is neutral, and the surface has no defects but those named."}, "known_errors": ["Against 87 measured barriers on flat faces, mostly of metals, r²SCAN+rVV10's median error is 26% (0.08 eV), more often too high than too low, which misses our mark of 20%. Between cases that share an adatom or a substrate and differ by over 0.1 eV, it has the right order in 169 of 186 pairs, with a mean error of 47% of the mean difference. The measurements have errors too, and those of different laboratories sometimes differ severalfold. Only 9 of them aren't on metals (Ge(001), Si(001), TiO2(110), graphene), and there the median error is 31% (0.09 eV), or 26% in PBEsol.", "Against 26 measured adsorption energies of metal atoms, nearly all on metals, r²SCAN+rVV10's median error is 26% (0.53 eV; always guessing the measured median gives 15%), and it binds too strongly in 21. That misses our mark of 10%.", "A harder search from other starts, begun on another potential, was made for 19 random cases of this sort (4 slower ones, on the less symmetric faces above all, had not ended, and may do worse). It changed 1 of 18 barriers by over 0.03 eV (+0.12 eV), and 3 more had a value in only one of the searches. Rearranged structures are only met by chance, and it met one over 0.1 eV below the usual search's lowest in 4 of those cases. In one its lowest site was 0.1 eV (3%) lower.", "Thicker or wider slabs of this sort weren't tried with an adatom."], "meanings": "An adsorption energy is from the clean slab and the free atom, and is negative where the atom binds. A barrier for hopping is the highest saddle on the lowest route that was found from the adatom's lowest site to a copy of it, less that site's energy. A structure counts as rearranged, and not as a site, if an atom of the slab has left its place, or if the adatom lies over 2 Å below where it would touch the slab from above (by covalent radii).", "energies_eV": {"barrier for hopping, in the easiest direction": {"r²SCAN+rVV10": 0.134, "rev-vdW-DF2": 0.1, "PBEsol": 0.177, "HSE06": 0.171}, "adsorption energy": {"r²SCAN+rVV10": -0.888, "rev-vdW-DF2": -0.654, "PBEsol": -0.681, "HSE06+D3(BJ)": -0.751}}, "agreement_between_methods": ["The barrier for hopping spans 0.077 eV among these 4 methods, or 53% of their mean size.", "The adsorption energy spans 0.234 eV among these 4 methods, or 31% of their mean size.", "They agree on the sign of each energy that more than one of them gives."], "rates_per_second": {"about": "At 25, 100, 250 and 400 °C, for crossing one copy of that saddle from the site that its barrier counts from, by transition-state theory with no tunnelling or recrossing. The prefactors haven't been checked against measurements, and an error of 0.1 eV in a barrier changes a rate 49-fold at 25 °C and 5.6-fold at 400 °C.", "hopping, in the easiest direction": {"prefactor": "6.2e12, 7.8e12, 1.1e13, 1.4e13 (assumed to be kT/h, so these rates may be tenfold off or more)", "note": "The barrier is under 3 kT from 250 °C in r²SCAN+rVV10 and rev-vdW-DF2, and from 400 °C in HSE06. The motion is then no longer by separate hops, and the rate is only a scale.", "r²SCAN+rVV10": "3.4e10, 1.2e11, 5.6e11, 1.4e12", "rev-vdW-DF2": "1.3e11, 3.5e11, 1.2e12, 2.5e12", "PBEsol": "6.3e9, 3.2e10, 2.1e11, 6.6e11", "HSE06": "8.0e9, 3.8e10, 2.5e11, 7.4e11", "fastest_over_slowest": "20, 11, 5.5, 3.8"}}, "routes_in_r²SCAN+rVV10": {"barrier for hopping, in the easiest direction": "Routes of this height span the whole plane. On the corrected potential one of them has 2 moves, of 3.5 and 1.4 Å, and advances by (3.6, 3.1) Å."}, "sites_and_saddles_in_r²SCAN+rVV10": {"lowest site": {"nearest_neighbours_A": "1 O at 2.48, 1 O at 2.50, 1 Al at 2.62", "height_over_the_clean_slab's_outermost_atom_A": 1.97, "most_displaced_atom_of_the_slab": "Al, by 0.31 Å", "adatom's_Bader_charge_e": 0.03, "adatom's_Hirshfeld_moment_muB": 0.61, "cell's_moment_muB": 1.0, "highest_filled_and_lowest_empty_level_at_the_sampled_k_points_from_the_vacuum_eV": {"r²SCAN+rVV10": [-4.62, -3.3], "HSE06+D3(BJ)": [-4.66, -2.97]}, "atoms_around_the_adatom_A": "Ag 0.00 0.00 0.00; O 0.74 -0.96 -2.17; O -0.90 1.04 -2.08; Al 2.02 0.09 -1.66; O -1.84 -1.36 -2.10; O 1.74 1.71 -2.14; Al -0.67 -0.44 -3.30; Al -2.49 1.65 -2.09; Al 0.23 2.15 -2.98; Al -1.59 -3.03 -2.01; Al 1.12 -2.51 -2.99; O 3.56 -0.50 -2.10; O 0.00 -3.61 -2.12"}, "saddle of the hop": {"energy_over_the_lowest_site_eV": 0.134, "nearest_neighbours_A": "1 O at 2.47, 1 O at 2.59, 1 O at 2.69, 1 Al at 3.18, 1 Al at 3.19, 1 Al at 3.30, 1 Al at 3.57", "height_over_the_clean_slab's_outermost_atom_A": 1.93, "most_displaced_atom_of_the_slab": "Al, by 0.14 Å", "adatom's_Bader_charge_e": 0.03, "adatom's_Hirshfeld_moment_muB": 0.68, "cell's_moment_muB": 1.0, "highest_filled_and_lowest_empty_level_at_the_sampled_k_points_from_the_vacuum_eV": {"r²SCAN+rVV10": [-4.28, -3.11], "HSE06+D3(BJ)": [-4.21, -2.8]}, "adatom's_rough_share_of_the_motion_along_the_path": 0.48, "atoms_around_the_adatom_A": "Ag 0.00 0.00 0.00; O 1.23 -0.34 -2.11; O -1.33 -0.75 -2.09; O -0.39 1.66 -2.07; Al 2.53 0.72 -1.79; Al -1.06 -2.40 -1.80; Al -0.17 0.19 -3.29; Al -1.97 2.28 -1.92; O 0.50 -2.98 -2.08; O 2.25 2.36 -2.07; Al 1.63 -1.89 -2.96; O -3.26 1.20 -2.08; Al 0.73 2.79 -2.94; Al -2.87 -0.33 -2.95"}}, "clean_surface": {"band_edges_on_a_Γ_centred_3x3_mesh_from_the_vacuum_eV": {"r²SCAN+rVV10": [-6.64, -1.28], "HSE06+D3(BJ)": [-7.36, -1.19]}, "the_same_at_the_k_points_of_the_adatom's_runs,_which_can_miss_the_edges": {"r²SCAN+rVV10": [-6.65, -1.28], "HSE06+D3(BJ)": [-7.36, -1.19]}}, "free_atom": {"moment_muB": {"r²SCAN+rVV10": 1.0, "rev-vdW-DF2": 1.0, "PBEsol": 1.0, "HSE06+D3(BJ)": 1.0}}, "run_times": ["r²SCAN+rVV10 relaxation of a clean slab (140 atoms): 122 s on 16 vCPUs (AMD EPYC).", "search for sites and paths on the learned potential PET-MAD-S v1.6.0 (141 atoms): 552 s on 16 vCPUs (AMD EPYC).", "r²SCAN+rVV10 single points that steer the search in the DFT code, 22 runs (141 atoms): 53 to 537 s each on 16 vCPUs (AMD EPYC, AMD EPYC 9755, Intel Xeon, Intel Xeon 6975P-C).", "search for sites and paths on the learned potential PET-OMat-S v1.0.0, corrected to the DFT points so far, 5 runs (141 atoms): 131 to 1,479 s each on 16 vCPUs (AMD EPYC, Intel Xeon).", "r²SCAN+rVV10 points that settle a minimum, and its search for lower states, in the DFT code, 3 runs (141 atoms): 473 to 1,216 s each on 16 vCPUs (AMD EPYC, AMD EPYC 9755).", "r²SCAN+rVV10 points that settle a saddle, and its search for lower states, in the DFT code, 5 runs (141 atoms): 305 to 1,922 s each on 16 vCPUs (AMD EPYC, Intel Xeon).", "r²SCAN+rVV10 single point of a clean slab, with the search for lower states, in the DFT code (140 atoms): 86 s on 16 vCPUs (AMD EPYC).", "r²SCAN+rVV10 states of a free atom in the DFT code (1 atoms): 38 s on 8 vCPUs (AMD EPYC).", "r²SCAN+rVV10 single point of a clean slab, for its band edges, in the DFT code (140 atoms): 7 s on one H200.", "rev-vdW-DF2 relaxation of a clean slab, 2 runs (140 atoms): 38 to 156 s each on 16 vCPUs (AMD EPYC).", "rev-vdW-DF2 single point of a clean slab, with the search for lower states, in the DFT code (140 atoms): 111 s on 16 vCPUs (AMD EPYC).", "rev-vdW-DF2 states of a free atom in the DFT code (1 atoms): 23 s on 8 vCPUs (AMD EPYC).", "rev-vdW-DF2 points that settle a saddle, and its search for lower states, in the DFT code, 2 runs (141 atoms): 370 to 854 s each on 16 vCPUs (AMD EPYC).", "rev-vdW-DF2 points that settle a minimum, and its search for lower states, in the DFT code (141 atoms): 468 s on 16 vCPUs (AMD EPYC 9755).", "PBEsol relaxation of a clean slab, 2 runs (140 atoms): 20 to 128 s each on 16 vCPUs (AMD EPYC).", "PBEsol single point of a clean slab, with the search for lower states, in the DFT code (140 atoms): 84 s on 16 vCPUs (AMD EPYC).", "PBEsol states of a free atom in the DFT code (1 atoms): 12 s on 8 vCPUs (AMD EPYC).", "PBEsol points that settle a saddle, and its search for lower states, in the DFT code, 2 runs (141 atoms): 399 to 605 s each on 16 vCPUs (AMD EPYC, Intel Xeon).", "PBEsol points that settle a minimum, and its search for lower states, in the DFT code (141 atoms): 455 s on 16 vCPUs (AMD EPYC).", "HSE06+D3(BJ) single point of a clean slab, with the search for lower states, in the DFT code (140 atoms): 36 s on one H200.", "HSE06+D3(BJ) states of a free atom in the DFT code (1 atoms): 24 s on 8 vCPUs (AMD EPYC).", "HSE06+D3(BJ) single point of a clean slab, for its band edges, in the DFT code (140 atoms): 9 s on one H200.", "HSE06+D3(BJ) single points, with the search for lower states, in the DFT code (141 atoms): 66 s on one H100."]}